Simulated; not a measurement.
{"formula": "K2U2NpS6", "space_group": "C2/m", "property": "magnetic ground state among collinear orders", "method": {"name": "r²SCAN+rVV10", "program": "dft", "known_error": "On compounds of Ce, Yb and the actinides in our tests, it told rightly whether a magnet has a net moment or is an antiferromagnet in 29 of 41, and gave moments to 30 of 43 that have no magnetic order."}, "notes": ["The moments are spins alone, and a site's is that within a sphere whose radius is about 0.4 of its atom's shortest bond.", "A label such as S1 counts that element's sites, in the structure's order.", "The values with spin–orbit coupling rest on a further run, with no atom moved and the spins started along c. All the others leave it out. A small change in an actinide's spin doesn't show that the coupling matters little.", "The polarisation is averaged over about 0.1 eV.", "A partly filled 5f shell has several states in r²SCAN, and a calculation can end in one that is up to 0.1 eV per atom above the lowest, with another gap and another ranking of the magnetic orders.", "The moments on uranium and neptunium are the spins alone, without the orbital moment, which opposes the spin and is usually as large or larger. The real moments on uranium and neptunium, and their order, may be quite different, or they may vanish.", "r²SCAN+rVV10 can give a metal moments that are too large, or that the real one lacks, and can choose the wrong order."], "caution": "Some of these results are doubtful; see the notes after them.", "structure": {"cell": {"a": 7.105, "b": 12.239, "c": 7.707, "beta": 107.79}, "sites": [["K", "4g", 0, 0.1665, 0], ["U", "4h", 0, 0.3348, 0.5], ["Np", "2c", 0, 0, 0.5], ["S", "4i", 0.2693, 0, 0.2997], ["S", "8j", 0.2313, 0.1706, 0.7003]], "relaxed_in": "r²SCAN+rVV10", "starting_structure": "a calculated one from the Alexandria database"}, "values": {"magnetic_order": "ferromagnetic", "kind_of_order_is_decided_in_this_method": true, "net_moment_μB_per_formula_unit": 9.0, "magnetisation_T": 0.33, "site_moments_μB": {"U": 2.28, "Np": 3.58, "S1": -0.06, "S2": -0.05}, "spin_polarisation_at_fermi_level_percent": 100, "whole_band_gap_of_the_insulating_spin_eV": 3.54, "with_spin_orbit": {"sizes_of_spin_moments_μB": {"U": 2.15, "Np": 3.43}, "net_spin_moment_μB_per_formula_unit": 8.63}, "without_it_on_the_same_k_points": {"sizes_of_spin_moments_μB": {"U": 2.28, "Np": 3.58}, "net_spin_moment_μB_per_formula_unit": 9.0}, "list_of_orders": [{"order": "parallel spins", "energy_meV_per_magnetic_atom": 0}, {"order": "spins opposed in none of the U–U pairs at 4.04 Å, 2/3 of the Np–U pairs at 4.09 Å and none at 7.71 Å", "energy_meV_per_magnetic_atom": 5.4}, {"order": "spins opposed in none of the U–U pairs at 4.04 Å, 2/3 of the Np–U pairs at 4.09 Å and all at 7.71 Å", "energy_meV_per_magnetic_atom": 5.5}, {"order": "spins opposed in all of the U–U pairs at 4.04 Å, 2/3 of the Np–U pairs at 4.09 Å and half at 7.71 Å", "energy_meV_per_magnetic_atom": 16.8}, {"order": "Np opposed to U (spins opposed in none of the U–U pairs at 4.04 Å, all of the Np–U pairs at 4.09 Å and all at 7.71 Å)", "energy_meV_per_magnetic_atom": 58}]}, "ground_state": {"method": "r²SCAN+rVV10", "program": "dft", "energy_above_hull_meV_per_atom": 25}, "notes_on_the_results": {"notes": ["By their coarse meshes of k-points, the list's energies can be several meV off.", "This is the lowest state found from 11 collinear starts. The list's distances and energies, per U or Np atom, are from rougher runs with fewer k-points, on the structure relaxed from parallel spins. With the two compared states relaxed and with the full k-points, the best other state (spins opposed in none of the U–U pairs at 4.04 Å, half of Np–U at 4.09 Å and half at 7.71 Å) lies 17.7 meV per U or Np atom higher. The list leaves out further states, from +20 up.", "It is a half-metal, with its gap in the minority spin. r²SCAN puts the filled 5f levels of uranium and neptunium too high and the empty ones too low, which can close a gap, and then makes its magnetic order and spin polarisation unreliable.", "The ground state's bands, in r²SCAN+rVV10, touch or overlap only slightly, and that functional can close a real gap.", "Spin–orbit coupling takes the ground state's density of states at the Fermi level from 0.15 to 0.22 per eV per atom."]}}